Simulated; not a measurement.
{"formula": "La2YCoBi", "space_group": "P4/mmm", "property": "orbital make-up of the electronic states", "method": {"name": "r²SCAN+rVV10, with Löwdin's projections of the states", "program": "our DFT code", "known_error": "In our tests on 61 crystals, our DFT code and VASP agreed within 0.05 eV on a centre and 1 point on a share nine times in ten, but another choice of orbitals often changes a share by 10 to 60% of itself, and typically moves a centre by 0.1 eV, or by 0.3 for an early metal's d and 0.7 for a metal's p."}, "notes": ["Our DFT code projects the states on free atoms' orbitals, made orthogonal by Löwdin's method, and our own script averages over energy, so counts and shares are approximate.", "A shell's centre is the mean energy of the middle 80% of its filled states, over all its element's atoms, and its marks are the means around their 10% and 90% points. Its count includes its share of the bonds, so a formally empty shell has one too.", "Energies are from the Fermi level, and states are counted down to −12 eV, or −17 for La 5d, Y 4d, Bi 6s and Bi 6p. A shell may have gaps between its marks, so its centre is a mean and needn't be a level. Weight in a distant band can pull a mark far out, and the centre too.", "Densities of states are of both spins, and are converged to about 5%, except beside narrow peaks and in dips. Those at the Fermi level are averaged over about 0.1 eV, so beside a steep edge they take in its tail.", "The rest of the states lies in shells that aren't named, such as most elements' outer s, or in no orbital, as between the atoms. Most metals' empty p shells aren't projected on, so their neighbours' counts and shares take in part of that weight.", "The d shells of La and Y are wide enough to take in part of the neighbours' states, so their weight in the filled states and at the Fermi level can be too high.", "The f shell of La is empty in the free atom, so its count is mixed in from other states, and its weight in the filled states and at the Fermi level depends much on the projection.", "These states are calculated without spin–orbit coupling, which would split Bi 6p.", "The remaining notes are on the crystal's structure and ground state.", "r²SCAN puts the magnetic metals Cr, Fe and Co too low in energy beside many of their compounds, so one that has been made can seem unstable, most of all where that element is among its competing phases."], "values": {"filled_shells": {"La 5d": {"electrons_per_atom": 2.4, "centre_eV": -2.18, "lower_mark_eV": -3.8, "upper_mark_eV": -0.3}, "La 4f": {"electrons_per_atom": 0.3, "centre_eV": -1.6, "lower_mark_eV": -2.8, "upper_mark_eV": -0.3}, "Y 4d": {"electrons_per_atom": 1.8, "centre_eV": -2.07, "lower_mark_eV": -4.4, "upper_mark_eV": -0.3}, "Co 3d": {"electrons_per_atom": 7.9, "centre_eV": -2.38, "lower_mark_eV": -3.1, "upper_mark_eV": -1.5}, "Bi 6s": {"electrons_per_atom": 1.7, "centre_eV": -11.05, "lower_mark_eV": -11.2, "upper_mark_eV": -11.0}, "Bi 6p": {"electrons_per_atom": 3.8, "centre_eV": -2.66, "lower_mark_eV": -3.7, "upper_mark_eV": -1.8}}, "states_at_the_fermi_level_per_eV_per_atom": 0.77, "mean_states_per_eV_per_atom_in_ranges_from_the_fermi_level": {"−1.5 to 0 eV": 0.5, "−0.3 to 0 eV": 0.58, "0 to 0.3 eV": 0.68, "0 to 1.5 eV": 1.09}, "shares_at_the_fermi_level_percent": {"La 5d": 50, "Y 4d": 19, "Co 3d": 8, "La 4f": 6, "Bi 6p": 2, "the rest": 14}, "states_at_the_fermi_level_per_eV_per_atom_of_its_element": {"La 5d": 0.96, "La 4f": 0.12, "Y 4d": 0.74, "Co 3d": 0.3, "Bi 6s": 0.014, "Bi 6p": 0.087}}, "structure": {"cell": {"a": 5.057, "c": 5.54}, "sites": [["La", "2e", 0, 0.5, 0.5], ["Y", "1a", 0, 0, 0], ["Co", "1b", 0, 0, 0.5], ["Bi", "1c", 0.5, 0.5, 0]], "relaxed_in": "r²SCAN+rVV10", "starting_structure": "a calculated one from the Alexandria database"}, "ground_state": {"method": "r²SCAN+rVV10", "program": "our DFT code", "energy_above_hull_meV_per_atom": 91, "magnetic_order": "none"}, "notes_on_the_results": {"notes": ["Within 1.5 eV of the Fermi level the density of states, per eV and atom and averaged over about 0.1 eV, is highest (1.80) at +1.10 eV. Within 1.5 eV of the Fermi level it is lowest (0.41) at −1.40 eV."]}, "run_times": {"this_property": ["Our DFT code, r²SCAN+rVV10 single point with density of states (5 atoms, 7×7×7 k-mesh, 2,028-point k-mesh for the density of states): 37 s on 4 vCPUs (AMD EPYC)."]}}